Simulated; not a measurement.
{"formula": "AgPt2S3", "space_group": "P-3m1", "property": "spin–orbit splittings at the band edges", "method": {"name": "r²SCAN with spin–orbit coupling", "program": "dft", "known_error": "In our tests on 11 semiconductors with no atom heavier than tellurium, r²SCAN's split-off energies were typically 5% under the measured ones (in Carrier and Wei, arXiv:cond-mat/0403409), while its gaps are usually too narrow, and its spin splittings have had only one test against measurement (Sakano et al., arXiv:1205.3005)."}, "notes": ["The bands, and so the gap, were made self-consistent with spin–orbit coupling, with no atom moved.", "The crystal has an inversion, which with time reversal keeps every level twofold, so no band's spins are split.", "Coordinates of k are in the reciprocal axes of the conventional cell.", "The remaining notes are on the crystal's structure and ground state.", "r²SCAN puts Cu's and Ag's filled d levels too high, so such a compound's gap is typically 0.6 to 1.1 eV too narrow, and can close."], "values": {"r²SCAN_gap_without_the_coupling_eV": 0.46, "r²SCAN_gap_with_the_coupling_eV": 0.43, "valence_top_at": "near k = (0.33, 0.33, 0.29)", "conduction_bottom_at": "near k = (0, 0, 0.12)", "valence_spin_splitting_meV": 0, "valence_spin_splitting_coefficient_α_eV_Å": 0, "conduction_spin_splitting_meV": 0, "conduction_spin_splitting_coefficient_α_eV_Å": 0}, "structure": {"cell": {"a": 7.096, "c": 5.154}, "sites": [["Ag", "2d", "1/3", "2/3", 0.3771], ["Pt", "1a", 0, 0, 0], ["Pt", "3e", 0.5, 0, 0], ["S", "6i", 0.1727, 0.8273, 0.7713]], "relaxed_in": "r²SCAN", "starting_structure": "a guess, made by putting other elements into a structure that a learned potential had relaxed, and scaling its cell"}, "ground_state": {"method": "r²SCAN", "program": "dft", "energy_above_hull_meV_per_atom": 0, "magnetic_order": "none"}, "notes_on_the_results": {"notes": ["Without the coupling, neither edge is a threefold level that lies clear of the other bands, so no split-off energy is given."]}, "run_times": {"this_property": ["r²SCAN+SOC single point with band energies (12 atoms, 72 k-points, with a search for the band edges over many further k-points): 13 s on 16 vCPUs (AMD EPYC)."]}}